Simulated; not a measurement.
{"subject": "A step of wet etching: the Si–C bond of SiF₃–C₆H₅, attacked in water by H₃O⁺ (hydrolysis), with 3 further water molecules", "context": "The cluster is a free molecule that stands for one site of a low-k film, as made or after a plasma, with no lattice to hold it. The etchant is met in acid baths. Clusters and etchants are crossed systematically, so this needn't be a workable etch, and one step's rate isn't a film's etch rate.", "cluster_smiles": "F[Si:1](F)(F)[c:2]1ccccc1", "etchant_smiles": "[OH3+:3]", "numbered_atoms": "1 is the centre, 2 leaves it, and 3 or an atom like it attacks. Protons on N, O, S and halogens are free to move, so the names are of the starting forms.", "total_charge": 1, "method": {"search": "A learned potential (OrbMol-v2), with a correction for the solvent that we fitted to DFT, searched at random for the complexes, intermediates and saddles, with protons passing directly or by way of the other molecules. It kept only paths on which the named etchant breaks the named bond, though a water may bind the centre too, and which leave the cluster's other bonds whole. So an attack by another of the molecules, on another bond or on a capping group may be faster. Most of that search ran on a quicker network that we taught to copy the potential, which then refined the lowest. All structures are closed shells, so no path by way of radicals, or of the solid's own electrons and holes, was searched.", "structures_and_vibrations": "B3LYP-D4 in PySCF, in a C-PCM continuum of water with SMD's radii (but at least 2 Å for metals), then converged the lowest candidates, followed each saddle downhill to both its ends by relaxations in short steps, and gave the vibrations, by differences of its forces. Its basis is def2-SVP on H to F, and def2-TZVP on heavier atoms without the main groups' f functions, with diffuse functions on N, chalcogens and halogens. Every structure, vibration and energy here is from DFT or beyond. ", "energies": "Final energies are single points by PySCF, in the def2-TZVPD basis with density fitting, in SMD's continuum of water at 25 °C, with SMD18's radii for Br and I and at least 2 Å for each metal. Elements past Kr have def2's scalar-relativistic core potentials, and there is no other relativity, no spin–orbit coupling and no counterpoise correction. The second continuum is C-PCM, with 1.2 times the van der Waals radii (1.32 Å for H, and at least 2.4 Å for metals) and no surface tensions. The values in a vacuum are on the same structures. There most ions with two or more negative charges don't bind their last electrons, which only the basis holds in. CCSD(T) is a composite estimate of its basis limit in a vacuum, with ωB97M-V's solvation energy added: Hartree–Fock in quadruple zeta, MP2's correlation extrapolated from triple and quadruple zeta (both by PySCF), and Psi4's DLPNO-CCSD(T) less its local MP2 in triple zeta, with its normal cut-offs, but for a tight one on pairs and looser ones on triples. The bases are jun-cc-pV(n+d)Z for H, B to F and Al to Cl, cc-pwCVnZ for the d block, and aug-cc-pwCVnZ less its highest diffuse shell for the heavier p block, with core potentials from Cu on. The d block's outer cores and the heavier p block's d shells are correlated, and other cores are frozen. On 14 small reactions of ours, the local approximation was 0.014 eV (0.6% of their mean size) from canonical CCSD(T) on average, and at most 0.04 eV (3%), and bound every complex a little too weakly.", "charges_and_bond_orders": "Charges, Wiberg's bond orders (both in intrinsic atomic orbitals) and frontier levels are ωB97M-V's in SMD. Atoms are numbered by their lines in that point's own structure, and angles are in degrees.", "free_energies": "A free energy adds to each method's energy the zero-point and thermal terms of a rigid rotor and harmonic oscillator, with Grimme's free-rotor entropy for soft modes, at 1 mol/L. Each state is the lowest arrangement that was found for it, with no symmetry number or entropy of conformers, so values are for one bond. Changes of conformer and of hydrogen bonds, the moves of protons away from an intermediate's centre or within the reactants' and products' complexes, and a metal's uptake of water are all taken to be fast.", "barriers_and_rates": "The barrier is the largest rise in free energy along the path, from the separate reactants, their complex, or any intermediate that is reached before that rise's top. B3LYP-D4, with estimated thermal terms, judges which minima off the path are so reached. But where such a minimum seemed deep enough to raise the barrier, and its way in lay within about 30 kJ/mol of that top, ωB97M-V at 25 °C settles it for all methods. Every method's barrier is along the path that is lowest by ωB97M-V, which needn't be its own lowest. Rates are Eyring's, with no tunnelling or recrossing. The continuum is that of pure water at 25 °C at every temperature, which is a rough stand-in for a hot or concentrated bath, and its own entropy is counted in the energy. Bringing molecules together costs a gas's entropy here, so a barrier from the separate reactants probably grows too fast with temperature, by roughly 15 kJ/mol in 100 K, and these rates give no reliable activation energy."}, "known_errors": "These calculations missed their check against measurements, in every method. On 31 measured rates of molecules in water, ωB97M-V's barriers are 13 kJ/mol (17%) off on average, which is over a hundredfold in rate. It orders 49 of 53 clearly different pairs of molecules' rates rightly, but its differences are about as far off as the measured ones are large. Against 19 etch rates of Si, Ge and their compounds, each taken as one site's barrier, it's 27 kJ/mol (30%) off, and orders only 16 of 21 clear pairs rightly, so it doesn't predict selectivities. Its 22 activation energies are 30 kJ/mol (51%) too low on average. No molecule tested an oxidation, fluoride's attack on Si, or any bond of Si or Ge but Si–O, and nothing tested HfO₂, ZrO₂, a low-k film or any III–V compound but AlN. H₃O⁺ has to stay beside the bond, and one of its own few waters attacks, so its barrier is probably higher than in a bath. Water's own path also runs in such a bath, so a barrier above water's doesn't mean that this etchant slows the step. In our own tests, three new searches in place of the one, with an earlier and less thorough way of following them up, moved 102 barriers by 4 kJ/mol (6%) on average, 13 of them by over 10, and by at most 26. Converging and vibrating the structures again in a triple-zeta basis on every atom moved 21 smaller cases' barriers by 1.2 kJ/mol (1.4%) on average, and by at most 4. The forces leave out the grid's response. Adding it, on a finer grid, moved 34 structures' free energies by 0.3 kJ/mol on average (0.4% of a typical barrier), and by at most 3.", "separate_reactants": {"about": "The zero of every level is the cluster alone at 1 mol/L, and the etchant together with its waters at 1 mol/L, each in the continuum.", "cluster": {"centre": "Si2", "centre's_charge": 2.03, "centre's_neighbours": [{"atoms": "Si2–C5", "group": "C(C)(C), which leaves", "length_ang": 1.817, "bond_order": 0.8, "charge": -0.51}, {"atoms": "Si2–F1", "group": "F", "length_ang": 1.599, "bond_order": 0.66, "charge": -0.57, "hydrogen_bonds_accepted": 0, "angle_from_the_leaving_atom": 114}, {"atoms": "Si2–F3", "group": "F", "length_ang": 1.595, "bond_order": 0.66, "charge": -0.57, "hydrogen_bonds_accepted": 0, "angle_from_the_leaving_atom": 113}, {"atoms": "Si2–F4", "group": "F", "length_ang": 1.596, "bond_order": 0.66, "charge": -0.57, "hydrogen_bonds_accepted": 0, "angle_from_the_leaving_atom": 113}], "highest_filled_eV": -9.658, "lowest_empty_eV": 0.837, "imaginary_modes_counted_as_real_per_cm": ["10i"]}, "etchant_with_its_waters": {"molecules": "H₃O⁺ + 3 H₂O", "highest_filled_eV": -12.24, "imaginary_modes_counted_as_real_per_cm": ["30i"]}}, "mechanism": "associative: the centre takes a new group, and the bond breaks afterwards", "lowest_path_found": [{"point": "the reactants' complex", "molecules": "SiC₆H₅F₃ + H₃O⁺ + 3 H₂O", "free_energy_at_25_C_kJ_per_mol": {"ωB97M-V": 34.2, "PBE0-D3(BJ)": 33.3, "r²SCAN-D4": 31.8, "LC-ωPBE-D3(BJ)": 35.2, "ωB97M-V in C-PCM": 43.0}, "energy_without_thermal_terms_by_ωB97M-V_kJ_per_mol": -27.5, "centre": "Si2", "centre's_charge": 2.01, "centre's_neighbours": [{"atoms": "Si2–C5", "group": "C(C)(C), which leaves", "length_ang": 1.822, "bond_order": 0.8, "charge": -0.49}, {"atoms": "Si2–F1", "group": "F", "length_ang": 1.592, "bond_order": 0.67, "charge": -0.56, "hydrogen_bonds_accepted": 0, "angle_from_the_leaving_atom": 114}, {"atoms": "Si2–F3", "group": "F", "length_ang": 1.603, "bond_order": 0.65, "charge": -0.57, "hydrogen_bonds_accepted": 0, "angle_from_the_leaving_atom": 110}, {"atoms": "Si2–F4", "group": "F", "length_ang": 1.6, "bond_order": 0.65, "charge": -0.56, "hydrogen_bonds_accepted": 0, "angle_from_the_leaving_atom": 116}], "imaginary_modes_counted_as_real_per_cm": ["28i"]}, {"point": "saddle 1", "what": "Between the two ends of its descents, Si2–O12 forms.", "unstable_mode_per_cm": "114i", "that_mode_mostly_changes": ["Si2–O12"], "free_energy_at_25_C_kJ_per_mol": {"ωB97M-V": 59.4, "PBE0-D3(BJ)": 61.9, "r²SCAN-D4": 58.8, "LC-ωPBE-D3(BJ)": 62.4, "ωB97M-V in C-PCM": 73.4}, "energy_without_thermal_terms_by_ωB97M-V_kJ_per_mol": -13.9, "centre": "Si2", "centre's_charge": 1.96, "centre's_neighbours": [{"atoms": "Si2–C5", "group": "C(C)(C), which leaves", "length_ang": 1.84, "bond_order": 0.78, "charge": -0.47}, {"atoms": "Si2–F1", "group": "F", "length_ang": 1.605, "bond_order": 0.65, "charge": -0.57, "hydrogen_bonds_accepted": 0, "angle_from_the_leaving_atom": 121}, {"atoms": "Si2–F3", "group": "F", "length_ang": 1.634, "bond_order": 0.6, "charge": -0.6, "hydrogen_bonds_accepted": 0, "angle_from_the_leaving_atom": 102}, {"atoms": "Si2–F4", "group": "F", "length_ang": 1.618, "bond_order": 0.62, "charge": -0.56, "hydrogen_bonds_accepted": 1, "angle_from_the_leaving_atom": 118}, {"atoms": "Si2–O12", "group": "OH₂", "length_ang": 2.308, "bond_order": 0.21, "charge": -0.74, "hydrogen_bonds_accepted": 0, "angle_from_the_leaving_atom": 88}]}, {"point": "intermediate 1", "what": "an adduct", "molecules": "SiC₆H₇OF₃ + H₃O⁺ + 2 H₂O", "free_energy_at_25_C_kJ_per_mol": {"ωB97M-V": 54.8, "PBE0-D3(BJ)": 57.2, "r²SCAN-D4": 54.8, "LC-ωPBE-D3(BJ)": 54.5, "ωB97M-V in C-PCM": 78.9}, "energy_without_thermal_terms_by_ωB97M-V_kJ_per_mol": -23.0, "centre": "Si2", "centre's_charge": 1.95, "centre's_neighbours": [{"atoms": "Si2–C5", "group": "C(C)(C), which leaves", "length_ang": 1.85, "bond_order": 0.74, "charge": -0.45}, {"atoms": "Si2–F1", "group": "F", "length_ang": 1.666, "bond_order": 0.56, "charge": -0.62, "hydrogen_bonds_accepted": 0, "angle_from_the_leaving_atom": 99}, {"atoms": "Si2–F3", "group": "F", "length_ang": 1.623, "bond_order": 0.62, "charge": -0.59, "hydrogen_bonds_accepted": 0, "angle_from_the_leaving_atom": 118}, {"atoms": "Si2–F4", "group": "F", "length_ang": 1.623, "bond_order": 0.62, "charge": -0.59, "hydrogen_bonds_accepted": 0, "angle_from_the_leaving_atom": 119}, {"atoms": "Si2–O14", "group": "OH₂", "length_ang": 1.994, "bond_order": 0.34, "charge": -0.71, "hydrogen_bonds_accepted": 0, "angle_from_the_leaving_atom": 91}], "imaginary_modes_counted_as_real_per_cm": ["26i"]}, {"point": "saddle 2", "what": "Between the two ends of its descents, Si2–C5 breaks, H26 moves from O12 to O13 and H28 moves from O14 to C5.", "unstable_mode_per_cm": "755i", "that_mode_mostly_changes": ["O14–H28", "C5–H28"], "free_energy_at_25_C_kJ_per_mol": {"ωB97M-V": 147.9, "PBE0-D3(BJ)": 141.1, "r²SCAN-D4": 125.7, "LC-ωPBE-D3(BJ)": 146.9, "ωB97M-V in C-PCM": 158.5}, "energy_without_thermal_terms_by_ωB97M-V_kJ_per_mol": 87.7, "centre": "Si2", "centre's_charge": 1.96, "centre's_neighbours": [{"atoms": "Si2–C5", "group": "CH(C)(C), which leaves", "length_ang": 1.948, "bond_order": 0.58, "charge": -0.55}, {"atoms": "Si2–F1", "group": "F", "length_ang": 1.638, "bond_order": 0.61, "charge": -0.59, "hydrogen_bonds_accepted": 0, "angle_from_the_leaving_atom": 116}, {"atoms": "Si2–F3", "group": "F", "length_ang": 1.684, "bond_order": 0.51, "charge": -0.64, "hydrogen_bonds_accepted": 0, "angle_from_the_leaving_atom": 91}, {"atoms": "Si2–F4", "group": "F", "length_ang": 1.691, "bond_order": 0.52, "charge": -0.64, "hydrogen_bonds_accepted": 0, "angle_from_the_leaving_atom": 92}, {"atoms": "Si2–O12", "group": "OH", "length_ang": 1.696, "bond_order": 0.65, "charge": -0.82, "hydrogen_bonds_accepted": 1, "angle_from_the_leaving_atom": 124}], "other_changing_bonds": [{"atoms": "C5–H28", "length_ang": 1.28, "bond_order": 0.49}, {"atoms": "O12–H26", "length_ang": 1.414, "bond_order": 0.24}, {"atoms": "O13–H26", "length_ang": 1.064, "bond_order": 0.58}, {"atoms": "O14–H28", "length_ang": 1.41, "bond_order": 0.26}], "other_imaginary_modes_counted_as_real_per_cm": ["11i"]}, {"point": "the products' complex", "molecules": "C₆H₆ + SiHOF₃ + H₃O⁺ + 2 H₂O", "energy_without_thermal_terms_by_ωB97M-V_kJ_per_mol": -111.1, "centre": "Si2", "centre's_charge": 2.14, "centre's_neighbours": [{"atoms": "Si2–C5", "group": "CH(C)(C), which leaves", "length_ang": 5.266, "bond_order": 0, "charge": -0.21}, {"atoms": "Si2–F1", "group": "F", "length_ang": 1.586, "bond_order": 0.66, "charge": -0.57, "hydrogen_bonds_accepted": 0}, {"atoms": "Si2–F3", "group": "F", "length_ang": 1.588, "bond_order": 0.66, "charge": -0.57, "hydrogen_bonds_accepted": 0}, {"atoms": "Si2–F4", "group": "F", "length_ang": 1.586, "bond_order": 0.66, "charge": -0.57, "hydrogen_bonds_accepted": 0}, {"atoms": "Si2–O12", "group": "OH", "length_ang": 1.587, "bond_order": 0.83, "charge": -0.91, "hydrogen_bonds_accepted": 1}]}], "barrier": {"range_over_the_methods_kJ_per_mol": 32.8, "that_range_as_percent_of_ωB97M-V's_barrier": 22, "by_ωB97M-V_it_runs": "from the separate reactants to saddle 2", "its_parts_by_ωB97M-V_kJ_per_mol": {"energy_in_a_vacuum": 125.0, "the_continuum": -37.3, "zero_point_energy": -0.9, "thermal_enthalpy": -5.7, "minus_T_times_entropy": 66.8}, "the_same_rise_by_the_structures'_B3LYP-D4_kJ_per_mol": 143.3}, "rates": [{"celsius": 25, "barrier_by_ωB97M-V_kJ_per_mol": 147.9, "log10_of_the_rate_per_second_with_1_mol_per_L_of_etchant": {"ωB97M-V": -13.1, "PBE0-D3(BJ)": -11.9, "r²SCAN-D4": -9.2, "LC-ωPBE-D3(BJ)": -12.9, "ωB97M-V in C-PCM": -15.0}, "log10_of_the_dilute_rate_constant_from_the_separate_reactants_by_ωB97M-V_L_per_mol_s": -13.1}, {"celsius": 80, "barrier_by_ωB97M-V_kJ_per_mol": 159.9, "log10_of_the_rate_per_second_with_1_mol_per_L_of_etchant": {"ωB97M-V": -10.8, "PBE0-D3(BJ)": -9.8, "r²SCAN-D4": -7.5, "LC-ωPBE-D3(BJ)": -10.6, "ωB97M-V in C-PCM": -12.4}}, {"celsius": 160, "barrier_by_ωB97M-V_kJ_per_mol": 177.1, "log10_of_the_rate_per_second_with_1_mol_per_L_of_etchant": {"ωB97M-V": -8.4, "PBE0-D3(BJ)": -7.6, "r²SCAN-D4": -5.7, "LC-ωPBE-D3(BJ)": -8.3, "ωB97M-V in C-PCM": -9.7}}], "another_path": {"mechanism": "associative: the centre takes a new group, and the bond breaks afterwards", "points": ["the reactants' complex", "saddle 1", "intermediate 1", {"point": "saddle 3", "what": "Between the two ends of its descents, H23 moves from O14 to O12.", "unstable_mode_per_cm": "146i", "that_mode_mostly_changes": ["O12–H23"], "free_energy_at_25_C_kJ_per_mol": {"ωB97M-V": 93.4, "PBE0-D3(BJ)": 100.5, "r²SCAN-D4": 95.3, "LC-ωPBE-D3(BJ)": 94.6, "ωB97M-V in C-PCM": 118.5}, "energy_without_thermal_terms_by_ωB97M-V_kJ_per_mol": 25.8, "centre": "Si2", "centre's_charge": 1.94, "centre's_neighbours": [{"atoms": "Si2–C5", "group": "C(C)(C), which leaves", "length_ang": 1.854, "bond_order": 0.77, "charge": -0.47}, {"atoms": "Si2–F1", "group": "F", "length_ang": 1.666, "bond_order": 0.54, "charge": -0.62, "hydrogen_bonds_accepted": 0, "angle_from_the_leaving_atom": 98}, {"atoms": "Si2–F3", "group": "F", "length_ang": 1.722, "bond_order": 0.47, "charge": -0.59, "hydrogen_bonds_accepted": 1, "angle_from_the_leaving_atom": 95}, {"atoms": "Si2–F4", "group": "F", "length_ang": 1.627, "bond_order": 0.63, "charge": -0.58, "hydrogen_bonds_accepted": 0, "angle_from_the_leaving_atom": 121}, {"atoms": "Si2–O14", "group": "OH₂", "length_ang": 1.815, "bond_order": 0.47, "charge": -0.65, "hydrogen_bonds_accepted": 0, "angle_from_the_leaving_atom": 121}], "other_changing_bonds": [{"atoms": "O12–H23", "length_ang": 2.666, "bond_order": 0}]}, {"point": "intermediate 2", "what": "an adduct", "molecules": "SiC₆H₆OF₃⁻ + 2 H₃O⁺ + H₂O", "free_energy_at_25_C_kJ_per_mol": {"ωB97M-V": 74.3, "PBE0-D3(BJ)": 73.9, "r²SCAN-D4": 69.1, "LC-ωPBE-D3(BJ)": 71.8, "ωB97M-V in C-PCM": 102.3}, "energy_without_thermal_terms_by_ωB97M-V_kJ_per_mol": -6.6, "centre": "Si2", "centre's_charge": 1.92, "centre's_neighbours": [{"atoms": "Si2–C5", "group": "C(C)(C), which leaves", "length_ang": 1.864, "bond_order": 0.73, "charge": -0.45}, {"atoms": "Si2–F1", "group": "F", "length_ang": 1.698, "bond_order": 0.52, "charge": -0.64, "hydrogen_bonds_accepted": 0, "angle_from_the_leaving_atom": 96}, {"atoms": "Si2–F3", "group": "F", "length_ang": 1.777, "bond_order": 0.42, "charge": -0.59, "hydrogen_bonds_accepted": 1, "angle_from_the_leaving_atom": 92}, {"atoms": "Si2–F4", "group": "F", "length_ang": 1.637, "bond_order": 0.61, "charge": -0.59, "hydrogen_bonds_accepted": 0, "angle_from_the_leaving_atom": 121}, {"atoms": "Si2–O12", "group": "OH", "length_ang": 1.7, "bond_order": 0.65, "charge": -0.83, "hydrogen_bonds_accepted": 1, "angle_from_the_leaving_atom": 119}]}, {"point": "saddle 4", "what": "Between the two ends of its descents, Si2–C5 breaks and H28 moves from O14 to C5.", "unstable_mode_per_cm": "727i", "that_mode_mostly_changes": ["O14–H28", "C5–H28"], "free_energy_at_25_C_kJ_per_mol": {"ωB97M-V": 153.0, "PBE0-D3(BJ)": 146.7, "r²SCAN-D4": 130.4, "LC-ωPBE-D3(BJ)": 153.7, "ωB97M-V in C-PCM": 166.0}, "energy_without_thermal_terms_by_ωB97M-V_kJ_per_mol": 87.8, "centre": "Si2", "centre's_charge": 1.96, "centre's_neighbours": [{"atoms": "Si2–C5", "group": "CH(C)(C), which leaves", "length_ang": 1.943, "bond_order": 0.59, "charge": -0.55}, {"atoms": "Si2–F1", "group": "F", "length_ang": 1.637, "bond_order": 0.61, "charge": -0.59, "hydrogen_bonds_accepted": 0, "angle_from_the_leaving_atom": 117}, {"atoms": "Si2–F3", "group": "F", "length_ang": 1.7, "bond_order": 0.49, "charge": -0.62, "hydrogen_bonds_accepted": 1, "angle_from_the_leaving_atom": 91}, {"atoms": "Si2–F4", "group": "F", "length_ang": 1.691, "bond_order": 0.52, "charge": -0.64, "hydrogen_bonds_accepted": 0, "angle_from_the_leaving_atom": 92}, {"atoms": "Si2–O12", "group": "OH", "length_ang": 1.694, "bond_order": 0.66, "charge": -0.82, "hydrogen_bonds_accepted": 1, "angle_from_the_leaving_atom": 123}], "other_changing_bonds": [{"atoms": "C5–H28", "length_ang": 1.278, "bond_order": 0.5}, {"atoms": "O14–H28", "length_ang": 1.418, "bond_order": 0.26}]}, "the products' complex"], "barrier_at_25_C_kJ_per_mol": {"ωB97M-V": 153.0, "PBE0-D3(BJ)": 146.7, "r²SCAN-D4": 130.4, "LC-ωPBE-D3(BJ)": 153.7, "ωB97M-V in C-PCM": 166.0}}, "net_reaction": {"about": "That bond's reaction with the neutral reagent, between separate molecules in the continuum with no explicit water, each at 1 mol/L but for water, which is pure. Against eight measured equilibria, ωB97M-V's net reactions are 28 kJ/mol (109%) too favourable for the four in which HF replaces a borate's OH, and 6 (47%) off on average for the rest.", "smiles": "F[Si](F)(F)c1ccccc1 + O >> O[Si](F)(F)F + c1ccccc1", "free_energy_at_25_C_kJ_per_mol": {"ωB97M-V": -100.3, "PBE0-D3(BJ)": -93.8, "r²SCAN-D4": -103.0, "LC-ωPBE-D3(BJ)": -95.0, "CCSD(T)": -102.2, "ωB97M-V in C-PCM": -105.0}, "energy_without_thermal_terms_by_ωB97M-V_kJ_per_mol": -87.2}, "other_saddles_or_held_points": {"about": "These are the structures' own B3LYP-D4 energies, with no thermal terms, above the reactants' complex. None is on the paths above.", "list": [{"between": ["intermediate 1", "an adduct"], "is_a_saddle": true, "energy_kJ_per_mol": 57.5, "changing_bonds_ang": ["Si–O 2.71"]}, {"between": ["the products' complex", "an adduct"], "is_a_saddle": true, "energy_kJ_per_mol": 125.1, "changing_bonds_ang": ["Si–C 1.98", "C–H 1.30", "O–H 1.37"]}]}, "starts_in_the_search": 6245, "series": ["SiF₃ bound to an organic group, in which what changes is the group that leaves", "SiF₃–C₆H₅ with each etchant"], "structures_ang": {"the separate cluster": ["F 2.816 1.051 -1.560", "Si 1.429 1.642 -1.027", "F 0.762 2.333 -2.300", "F 1.844 2.816 -0.029", "C 0.343 0.411 -0.250", "C 0.464 0.122 1.125", "C -0.360 -0.838 1.716", "C -1.310 -1.516 0.944", "C -1.439 -1.237 -0.421", "C -0.618 -0.278 -1.019", "H 1.200 0.648 1.739", "H -0.262 -1.056 2.782", "H -1.954 -2.266 1.409", "H -2.183 -1.766 -1.022", "H -0.730 -0.066 -2.085"], "the reactants' complex": ["F 1.066 3.392 -0.650", "Si -0.234 2.594 -0.193", "F -1.097 3.669 0.625", "F -1.137 2.337 -1.489", "C 0.103 1.129 0.837", "C -0.975 0.409 1.390", "C -0.738 -0.680 2.232", "C 0.577 -1.059 2.532", "C 1.655 -0.353 1.984", "C 1.421 0.736 1.140", "O 1.293 0.808 -2.104", "O -2.681 -0.254 -1.614", "O -0.331 -1.194 -2.095", "O 0.302 -2.891 -0.277", "H -2.006 0.700 1.174", "H -1.579 -1.232 2.657", "H 0.762 -1.905 3.198", "H 2.680 -0.649 2.218", "H 2.270 1.281 0.722", "H 1.452 1.158 -2.995", "H 2.173 0.599 -1.751", "H 0.329 -0.415 -2.093", "H -2.595 0.714 -1.629", "H -2.960 -0.461 -0.706", "H -1.262 -0.828 -1.878", "H -0.060 -1.858 -1.363", "H 1.160 -3.313 -0.448", "H 0.411 -2.435 0.576"], "saddle 1": ["F 1.818 -2.397 2.139", "Si 0.438 -1.836 1.540", "F -0.372 -3.254 1.522", "F -0.513 -1.106 2.626", "C 0.306 -1.291 -0.212", "C 1.391 -0.800 -0.961", "C 1.217 -0.394 -2.287", "C -0.047 -0.464 -2.882", "C -1.135 -0.961 -2.154", "C -0.957 -1.383 -0.832", "O 1.060 2.239 0.265", "O 1.619 0.103 1.953", "O -1.418 1.814 -0.234", "O -2.435 0.894 1.865", "H 2.382 -0.724 -0.508", "H 2.071 -0.018 -2.856", "H -0.185 -0.137 -3.915", "H -2.122 -1.029 -2.618", "H -1.817 -1.773 -0.282", "H 1.607 2.149 -0.534", "H 1.238 3.132 0.606", "H -0.424 2.002 -0.058", "H 2.577 -0.024 1.873", "H 1.415 0.882 1.383", "H -1.840 1.433 0.653", "H -1.460 1.102 -0.905", "H -1.825 0.257 2.282", "H -2.590 1.584 2.531"], "intermediate 1": ["F 2.438 -2.526 1.481", "Si 1.231 -1.393 1.670", "F 0.219 -2.472 2.339", "F 2.168 -0.440 2.590", "C 0.974 -0.940 -0.105", "C 1.685 0.125 -0.687", "C 1.455 0.494 -2.017", "C 0.509 -0.198 -2.783", "C -0.196 -1.268 -2.219", "C 0.036 -1.636 -0.890", "O -2.502 -0.366 0.797", "O -1.505 1.579 -0.544", "O 0.181 2.405 1.203", "O -0.184 -0.104 2.230", "H 2.421 0.682 -0.101", "H 2.013 1.326 -2.455", "H 0.327 0.093 -3.821", "H -0.931 -1.815 -2.815", "H -0.530 -2.469 -0.463", "H -2.595 -1.204 0.313", "H -3.372 -0.187 1.193", "H -1.945 0.779 -0.071", "H -1.027 1.242 -1.328", "H -0.807 1.964 0.107", "H -0.081 3.202 1.694", "H 1.076 2.579 0.865", "H -1.070 -0.287 1.828", "H 0.013 0.836 1.987"], "saddle 2": ["F 1.489 -1.926 -2.019", "Si 0.326 -0.941 -1.418", "F 1.465 0.274 -1.169", "F -0.846 -2.112 -1.760", "C -0.013 -1.069 0.497", "C -1.032 -1.961 0.972", "C -0.913 -2.618 2.187", "C 0.236 -2.423 2.970", "C 1.256 -1.559 2.550", "C 1.133 -0.890 1.340", "O 0.373 3.329 -0.349", "O -0.486 0.134 -2.449", "O -0.037 2.549 -2.769", "O -1.248 1.311 0.578", "H -1.930 -2.102 0.370", "H -1.707 -3.281 2.536", "H 0.331 -2.946 3.925", "H 2.139 -1.410 3.174", "H 1.917 -0.202 1.024", "H 0.098 4.235 -0.130", "H -0.661 2.049 0.273", "H 1.299 3.257 -0.062", "H -1.297 -0.195 -2.866", "H 0.171 2.926 -1.841", "H 0.750 2.675 -3.329", "H -0.211 1.505 -2.656", "H -2.015 1.320 -0.020", "H -0.586 0.074 0.443"], "the products' complex": ["F 0.465 -3.329 -0.979", "Si -0.718 -2.995 0.022", "F -1.771 -4.169 -0.170", "F -0.156 -3.126 1.499", "C 1.645 1.439 1.596", "C 1.956 0.080 1.740", "C 2.048 -0.739 0.608", "C 1.823 -0.203 -0.665", "C 1.511 1.154 -0.809", "C 1.427 1.976 0.319", "O -1.880 1.978 -0.885", "O -1.375 -1.582 -0.281", "O -1.461 0.532 1.240", "O -1.505 0.124 -2.484", "H 2.131 -0.338 2.734", "H 2.308 -1.795 0.720", "H 1.892 -0.844 -1.547", "H 1.337 1.571 -1.804", "H 1.186 3.037 0.207", "H -1.742 1.513 0.007", "H -1.172 2.643 -0.975", "H 1.583 2.083 2.478", "H -1.450 -0.636 -1.863", "H -1.402 -0.810 0.368", "H -0.586 0.733 1.623", "H -2.092 0.535 1.979", "H -2.277 -0.049 -3.048", "H -1.726 1.219 -1.631"], "saddle 3": ["F -2.211 1.413 -1.818", "Si -2.180 0.394 -0.499", "F -2.315 -0.265 1.086", "F -3.675 -0.161 -0.825", "C -0.678 -0.586 -0.965", "C -0.431 -1.854 -0.398", "C 0.714 -2.581 -0.732", "C 1.647 -2.046 -1.627", "C 1.420 -0.790 -2.201", "C 0.263 -0.073 -1.881", "O 1.635 0.357 1.369", "O 0.917 2.876 0.123", "O -0.280 -0.502 2.719", "O -2.022 1.943 0.436", "H -1.138 -2.282 0.315", "H 0.883 -3.565 -0.286", "H 2.550 -2.609 -1.880", "H 2.144 -0.369 -2.902", "H 0.098 0.901 -2.343", "H 1.171 2.021 0.522", "H 2.443 0.460 1.901", "H 1.864 -0.281 0.669", "H -1.746 2.777 0.011", "H 1.756 3.342 -0.005", "H -0.405 0.065 3.503", "H 0.548 -0.136 2.158", "H -1.099 -0.429 2.153", "H -1.873 1.979 1.399"], "intermediate 2": ["F -1.413 -1.517 -2.697", "Si -0.705 -0.077 -2.143", "F 0.120 1.455 -1.779", "F -1.623 0.784 -3.189", "C -1.232 -0.284 -0.367", "C -1.875 0.739 0.352", "C -2.195 0.581 1.705", "C -1.858 -0.602 2.371", "C -1.219 -1.634 1.672", "C -0.922 -1.479 0.313", "O 2.836 -0.426 -1.145", "O 0.829 -0.643 -2.609", "O 1.099 2.260 0.386", "O 1.843 -0.023 1.253", "H -2.126 1.681 -0.143", "H -2.701 1.387 2.243", "H -2.095 -0.722 3.431", "H -0.956 -2.563 2.185", "H -0.428 -2.298 -0.217", "H 2.506 -0.309 -0.195", "H 3.344 0.372 -1.382", "H 1.994 -0.491 -1.786", "H 1.066 -0.593 1.413", "H 0.824 -1.537 -2.988", "H 0.678 1.977 -0.499", "H 0.402 2.674 0.929", "H 1.391 1.389 0.849", "H 2.415 -0.102 2.035"], "saddle 4": ["F 1.544 -1.940 -1.828", "Si 0.296 -1.029 -1.289", "F 1.310 0.336 -1.300", "F -0.728 -2.372 -1.386", "C 0.080 -0.904 0.638", "C -0.836 -1.790 1.298", "C -0.593 -2.266 2.576", "C 0.586 -1.894 3.241", "C 1.512 -1.031 2.639", "C 1.263 -0.540 1.365", "O -0.791 2.207 -2.977", "O -0.706 -0.212 -2.384", "O 0.470 2.905 -0.872", "O -1.315 1.394 0.546", "H -1.759 -2.068 0.786", "H -1.312 -2.926 3.066", "H 0.780 -2.276 4.246", "H 2.420 -0.743 3.172", "H 1.974 0.148 0.906", "H -0.306 2.385 -3.804", "H -0.749 2.072 0.102", "H -0.748 1.170 -2.776", "H -1.487 -0.707 -2.677", "H -0.279 2.647 -2.205", "H 1.154 2.207 -0.885", "H 0.915 3.749 -0.692", "H -2.107 1.303 -0.011", "H -0.588 0.177 0.505"]}, "run_times": ["search by a learned potential (OrbMol-v2) plus a model of solvation (28 atoms): 762 s on 32 vCPUs (AMD EPYC).", "convergence of saddles, with the descents to their ends, by B3LYP-D4 in C-PCM water, in PySCF, 6 runs (28 atoms): 564 to 1,096 s each on 8 vCPUs (AMD EPYC, Intel Xeon).", "relaxation of the lowest candidates by B3LYP-D4 in C-PCM water, in PySCF, 4 runs (28 atoms): 501 to 680 s each on 8 vCPUs (Intel Xeon).", "vibrations by B3LYP-D4 in C-PCM water, in PySCF, 9 runs (15 to 28 atoms): 190 to 1,104 s each on 16 vCPUs (AMD EPYC, Intel Xeon).", "def2-TZVPD single points in PySCF, in four functionals in SMD water, and in ωB97M-V also in C-PCM and a vacuum, 9 runs (28 atoms): 515 to 814 s each on 8 vCPUs (AMD EPYC, Intel Xeon).", "search by a learned potential (OrbMol-v2) plus a model of solvation, 3 runs (12 to 15 atoms): 26 to 310 s each on 16 vCPUs (AMD EPYC).", "relaxation of the lowest candidates by B3LYP-D4 in C-PCM water, in PySCF, 5 runs (3 to 15 atoms): 16 to 133 s each on 4 vCPUs (AMD EPYC).", "vibrations by B3LYP-D4 in C-PCM water, in PySCF, 4 runs (3 to 13 atoms): 7 to 149 s each on 4 vCPUs (AMD EPYC, Intel Xeon).", "search by a learned potential (OrbMol-v2) plus a model of solvation, 2 runs (3 to 6 atoms): 10 to 93 s each on 4 vCPUs (AMD EPYC).", "def2-TZVPD single points in PySCF, in four functionals in SMD water, and in ωB97M-V also in C-PCM and a vacuum, 5 runs (3 to 15 atoms): 18 to 288 s each on 4 vCPUs (AMD EPYC)."]}